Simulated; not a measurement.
{"formula": "Mn2SiO4", "space_group": "Pnma", "property": "vacancy", "of": {"defect": "Si vacancy", "charge": 0}, "method": {"name": "r²SCAN+U (U = 1.7 eV on Mn) supercell, relaxed in a fixed cell", "program": "dft", "known_error": ""}, "notes": ["It is in an antiferromagnetic supercell of 112 atoms that repeats every 11.6 Å.", "In the compound the chemical potential of Si is at most its element's, and wherever it is lower, the vacancy costs less by as much.", "Only the neutral defect was calculated, though in a crystal with a gap a charged one may cost less.", "The remaining notes are on the crystal's structure and ground state.", "In our tests on oxides of divalent Mn or Ni, the gap in r²SCAN with a U was mostly too narrow, by up to 1.8 eV.", "r²SCAN+U can choose the wrong magnetic order, or give one to a crystal that really has none."], "values": {"formation_energy_with_its_atom_put_in_its_element_eV": 8.57, "element_as": "Si (space group Fd-3m)", "change_of_net_moment_muB": 4.0}, "structure": {"cell": {"a": 10.586, "b": 6.273, "c": 4.903}, "sites": [["Mn", "4a", 0, 0, 0], ["Mn", "4c", 0.219, 0.25, 0.486], ["Si", "4c", 0.4034, 0.25, 0.9269], ["O", "4c", 0.0467, 0.25, 0.7105], ["O", "4c", 0.4063, 0.25, 0.2575], ["O", "8d", 0.164, 0.5415, 0.2867]], "relaxed_in": "r²SCAN+U (U = 1.7 eV on Mn)", "starting_structure": "a measured one from the Crystallography Open Database"}, "ground_state": {"method": "r²SCAN+U", "program": "dft", "energy_above_hull_meV_per_atom": 0, "magnetic_order": "antiferromagnetic"}, "notes_on_the_results": {"notes": ["Relaxing moves the nearest atoms: 4 O by 0.33 to 0.54 Å outwards. The distances that shorten by 0.4 Å or more, to under 3.6 Å, are 1 Mn–O from 2.20 to 1.80 Å, 1 Mn–O from 4.22 to 3.54 Å and 4 O–O from 3.59 to 2.95 Å.", "The crystal's gap in r²SCAN+U is 2.80 eV, and the vacancy leaves 1.0 empty states in it, about 1.0 eV above the valence band, and 3.0 empty states in it, about 1.4 eV above the valence band. Its filled levels lie up to about 0.2 eV above the valence band.", "If Si's charge in the crystal is +4, as was assumed, its vacancy leaves four holes. A U can hold them on single atoms, so relaxations were started with them on chosen atoms, and with none chosen. In the lowest, they go mainly to 2 Mn at 2.8 Å, 1 Mn at 2.9 Å and 1 Mn at 3.4 Å from the empty site. The moment within those atoms' spheres is 3.3 to 3.5 μB, against 4.2 to 4.3 in the crystal. Of the three starts, two ended in that state. The start with none chosen ended with them partly on 2 Mn at 2.8 Å and 1 Mn at 2.9 Å, 0.12 eV higher. No start put a lone hole on a single anion. Other placements may be lower.", "A learned potential (PET-OMat) gave DFT its first guess, and found no other low minimum by pushing the atoms around this vacancy. Five further starting structures for DFT had a new bond or two between the vacancy's anions, or one anion moved into the empty site. Those gave no clearly lower form. Also relaxed: the same site from a starting structure with bonded anions, 2.46 eV higher (its largest move is O's 1.13 Å, its shortest new contact is O–O at 1.49 Å and its highest filled level lies about 0.6 eV above the valence band); the same site from a starting structure with bonded anions, 2.53 eV higher (its largest move is O's 0.88 Å and its shortest new contact is O–O at 1.39 Å); the same site from a starting structure with bonded anions, 2.75 eV higher (its largest move is O's 1.00 Å, its shortest new contact is O–O at 1.50 Å and its highest filled level lies about 0.6 eV above the valence band); the same site from a starting structure with an anion in the empty site, 2.88 eV higher."]}, "run_times": {"this_property": ["The learned potential PET-OMat, relaxations of a supercell with a vacancy (111 atoms, 1 defect position): 2.4 min on 16 vCPUs (AMD EPYC).", "r²SCAN+U relaxation in a fixed cell, 22 runs (4 k-points, spin-polarised): from 61 s (112 atoms, 5 steps) to 7.2 min (111 atoms, 25 steps) on 16 vCPUs (AMD EPYC), summing to 76 min.", "r²SCAN+U single point, 2 runs (28 atoms, spin-polarised): 14 s (16 k-points) and 46 s (64 k-points) on 4 vCPUs.", "r²SCAN+U single point (111 atoms, 16 k-points, spin-polarised): 2.4 min on 16 vCPUs (AMD EPYC).", "Together these used 22 vCPU-hours.", "Its runs, timed or not, include those on the perfect crystal, but not any shared ones behind its element's energy."]}}